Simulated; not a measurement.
{"formula": "KOs(PO4)2", "space_group": "R-3", "property": "effective masses", "method": {"name": "r²SCAN without spin–orbit coupling or phonons, as the bare bands' conductivity masses, averaged over each edge's carriers at 300 K", "program": "The DFT code and BoltzTraP2 26.3.1"}, "notes": ["A carrier's mass is the harmonic mean over directions.", "The distance to the next band is the least at one k-point, among the states within 0.1 eV of the edge.", "The masses are averaged over magnetic domains.", "Spin–orbit coupling on its heavy atoms can change the masses markedly.", "The moments are held in their order, which a real crystal may have lost at 300 K. Another order, even of nearly the same energy, can halve or double a heavy mass.", "Values are capped at 50 mₑ. A heavier mass is only rough, and the interpolation's noise can make it far too light.", "The remaining notes are on the crystal's structure and ground state.", "With spin–orbit coupling a gap in r²SCAN is usually too narrow, so it needn't be nearer the real one than the gap without.", "The magnetic orders were compared without spin–orbit coupling, which is strong on Os, and can change which is lowest.", "r²SCAN can choose the wrong magnetic order, or give one to a crystal that really has none."], "caution": "Some of these results are doubtful; see the notes after them.", "structure": {"cell": {"a": 4.792, "c": 25.224}, "sites": [["K", "3a", 0, 0, 0], ["Os", "3b", 0, 0, 0.5], ["P", "6c", 0, 0, 0.235], ["O", "6c", 0, 0, 0.2937], ["O", "18f", 0.016, 0.3819, 0.8786]], "relaxed_in": "r²SCAN", "starting_structure": "a calculated one, made by putting other elements into a structure from the Materials Project or the Crystallography Open Database and relaxing it with the learned potential PET-OMat"}, "values": {"electron_mass_mₑ": 5.2, "electron_masses_by_direction_mₑ": {"in the ab plane": 3.5, "along c": "over 50"}, "electron_density_of_states_mass_mₑ": 9.3, "effective_density_of_conduction_states_at_300_K_per_cm3": 7.1e+20, "distance_to_the_next_conduction_band_of_its_spin_eV": 0.09, "hole_mass_mₑ": 6.3, "hole_masses_by_direction_mₑ": {"in the ab plane": 4.2, "along c": "over 50"}, "hole_density_of_states_mass_mₑ": 7.1, "effective_density_of_valence_states_at_300_K_per_cm3": 4.8e+20, "distance_to_the_next_valence_band_of_its_spin_eV": 0.38}, "ground_state": {"method": "r²SCAN", "program": "dft", "energy_above_hull_meV_per_atom": 9, "magnetic_order": "antiferromagnetic"}, "notes_on_the_results": {"notes": ["Electrons: 3.48 mₑ in the ab plane and 1400 along c, with a harmonic mean of 5.21. Their density-of-states mass, with all bands and valleys, is 9.26 mₑ. At the edge's own wavevector, the next band of its spin lies 0.21 eV higher. Among the states within 0.1 eV of the edge, that vertical distance falls to about 0.09 eV.", "Holes: 4.21 mₑ in the ab plane and 490 along c, with a harmonic mean of 6.29. Their density-of-states mass, with all bands and valleys, is 7.12 mₑ. At the edge's own wavevector, the next band of its spin lies 0.44 eV lower. Among the states within 0.1 eV of the edge, that vertical distance falls to about 0.38 eV.", "The gap of these bands, 1.09 eV, is well under HSE06's, 2.34, so their edges may be other states than the real ones, or have other shapes.", "The magnetic cell is twice as large as the crystal's primitive cell. That folds the bands, so the next band can be the same one, brought from another wavevector.", "The remaining notes are on the crystal's structure and ground state.", "A non-collinear magnetic order, of which none was calculated, is likely to be lower.", "Without a U, the gap in r²SCAN of a compound with moments on an open d shell can be several times too narrow."], "on_the_method": {"known_error": "We have no test on magnets or on bands as narrow as its electrons' and holes', whose masses depend strongly on the functional, and whose real carriers often hop as small polarons."}}, "run_times": {"this_property": ["r²SCAN single point with band energies, 5 runs (24 atoms, 128 k-points, spin-polarised): from 33 s (bands at 86 k-points) to 1.7 min (bands at 320 k-points) on 16 vCPUs (Intel Xeon), summing to 4.9 min.", "BoltzTraP2, band interpolation and Boltzmann transport (24 atoms, 10 bands, 613 irreducible k-points): 8 s on 4 vCPUs (Intel Xeon).", "Together these used 79 vCPU-minutes."]}}